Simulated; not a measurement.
{"formula": "CuAu14Al", "space_group": "Amm2", "property": "Mössbauer parameters", "of": {"nucleus": "197Au"}, "method": {"name": "r²SCAN", "program": "dft", "known_error": "Those of linear gold(I) were 11 to 38% too small, and those of square-planar gold(III) up to 1.9 mm/s off, most of all where the measured one is near zero."}, "notes": ["Spin–orbit coupling is left out, which can move the gradients at and beside Au. In our tests it moved some heavy elements' by next to nothing, and Bi's in Bi₂Se₃ by over half.", "Where the asymmetry is near 1, the signs and Vzz's axis say little."], "caution": "Some of these results are doubtful; see the notes after them.", "structure": {"cell": {"a": 9.407, "b": 5.868, "c": 9.891}, "sites": [["Cu", "2a", 0, 0, 0], ["Au", "2b", 0.5, 0, 0.1504], ["Au", "2b", 0.5, 0, 0.6513], ["Au", "4c", 0.2505, 0, 0.3234], ["Au", "4c", 0.2503, 0, 0.8259], ["Au", "4d", 0, 0.2492, 0.2607], ["Au", "4e", 0.5, 0.2492, 0.4051], ["Au", "8f", 0.2292, 0.2481, 0.5713], ["Al", "2a", 0, 0, 0.4987]], "relaxed_in": "r²SCAN", "starting_structure": "a calculated one from the Alexandria database"}, "values": {"sites": {"Au1": {"isomer_shift_mm_per_s": null, "quadrupole_splitting_mm_per_s": 0.59, "Vzz_1e21_V_per_m2": 5.25, "asymmetry": 0.61, "Vzz_axis": "along a"}, "Au2": {"isomer_shift_mm_per_s": null, "quadrupole_splitting_mm_per_s": 0.51, "Vzz_1e21_V_per_m2": 4.69, "asymmetry": 0.39, "Vzz_axis": "along a"}, "Au3": {"isomer_shift_mm_per_s": null, "quadrupole_splitting_mm_per_s": 0.36, "Vzz_1e21_V_per_m2": 3.38, "asymmetry": 0.3, "Vzz_axis": "along its bonds to Al and Au"}, "Au4": {"isomer_shift_mm_per_s": null, "quadrupole_splitting_mm_per_s": 0.18}, "Au5": {"isomer_shift_mm_per_s": null, "quadrupole_splitting_mm_per_s": 0.93, "Vzz_1e21_V_per_m2": 7.95, "asymmetry": 0.82, "Vzz_axis": "towards a neighbouring Al"}, "Au6": {"isomer_shift_mm_per_s": null, "quadrupole_splitting_mm_per_s": -0.23}, "Au7": {"isomer_shift_mm_per_s": null, "quadrupole_splitting_mm_per_s": 0.82, "Vzz_1e21_V_per_m2": 7.63, "asymmetry": 0.28, "Vzz_axis": "at 19° to its shortest bond (to Al)"}}}, "ground_state": {"method": "r²SCAN", "program": "dft", "energy_above_hull_meV_per_atom": 28, "magnetic_order": "none"}, "notes_on_the_results": {"notes": ["The parameters are for atoms at rest. Velocities are for the γ ray of 77.3 keV. The splitting has the sign of eQVzz, for the ground level's tabulated quadrupole moment Q of +547 mb (Stone, IAEA, INDC(NDS)-0833, 2021). A site's number counts its element's sites in the structure's order.", "At Au1 the isomer shift comes out as −0.33 mm/s.", "At Au1, a coarser mesh of k-points changes the quadrupole splitting by 0.12 mm/s.", "At Au2 the isomer shift comes out as −0.69 mm/s.", "At Au2, a coarser mesh of k-points changes the quadrupole splitting by 0.10 mm/s.", "At Au3 the isomer shift comes out as −0.74 mm/s.", "At Au3, a coarser mesh of k-points changes the quadrupole splitting by 0.05 mm/s.", "At Au4 the isomer shift comes out as −0.87 mm/s.", "At Au4, a coarser mesh of k-points changes the quadrupole splitting by 0.07 mm/s.", "So its gradient, in 10²¹ V/m², isn't given as a value: Vzz = +1.64 at 45° to its shortest bond (to Au) and η = 0.56.", "At Au5 the isomer shift comes out as +0.22 mm/s.", "At Au5, a coarser mesh of k-points changes the quadrupole splitting by 0.16 mm/s.", "At Au6 the isomer shift comes out as −0.70 mm/s.", "At Au6, a coarser mesh of k-points changes the quadrupole splitting by 0.09 mm/s.", "So its gradient, in 10²¹ V/m², isn't given as a value: Vzz = −1.98 at 42° to its shortest bond (to Au) and η = 0.81.", "At Au7 the isomer shift comes out as +0.13 mm/s.", "At Au7, a coarser mesh of k-points changes the quadrupole splitting by 0.06 mm/s.", "By Löwdin's projections in the DFT code, Au1's d orbitals hold 9.78 electrons, and dxy + dx²−y² − (dxz + dyz)/2 − dz² is −0.01, with z along the axis of Vzz; Au5's d orbitals hold 9.73 electrons, and dxy + dx²−y² − (dxz + dyz)/2 − dz² is +0.04, with z along the axis of Vzz; Au7's d orbitals hold 9.74 electrons, and dxy + dx²−y² − (dxz + dyz)/2 − dz² is +0.03, with z along the axis of Vzz. These counts move charge from anions to cations, so they compare only between sites with like neighbours, and to about 0.03 electron. A positive imbalance makes Vzz more positive, but uneven p orbitals, which aren't counted, often outweigh it.", "The isomer shift is against a source in Pt, from the density at the nucleus by a straight line that is fitted to the measured shifts of 12 sites. It misses those by nearly a fifth of their range, so the shift isn't given as a value."]}, "run_times": {"this_property": ["r²SCAN single point with electric field gradients (16 atoms, 847 k-points): 64 s on 16 vCPUs (Intel Xeon).", "r²SCAN single point with electric field gradients on a coarser k-mesh as a check (16 atoms, 384 k-points): 4.5 min on 4 vCPUs (Intel Xeon).", "r²SCAN single point (16 atoms, 768 k-points): 1.9 min on 16 vCPUs (Intel Xeon).", "Together these used 66 vCPU-minutes."]}}